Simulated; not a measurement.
{"formula": "La6Ir2C", "space_group": "P2_1/c", "property": "relaxed structure and formation energy", "method": {"name": "r²SCAN", "program": "dft", "known_error": "On alloys and other crystals with few anions or none in our tests, it missed measured formation enthalpies by 0.05 eV per atom and volumes by 1.5% on average. Its competing phases and elements may have used any of our builds. Put on one zero, their energies agreed within 0.13 meV per atom in nine of ten, but about one magnetic run in fifty ended in another state."}, "notes": ["The values with spin–orbit coupling rest on a further run, with no atom moved. All the others leave it out.", "The hull is built from a list of measured and predicted phases of these elements, in the same method. Most of those were relaxed by a learned potential and then loosely by DFT, which in a few left the potential's cell as it was.", "In our tests the cohesive energies of 22 transition metals missed by 0.4 eV per atom on average, and a compound carries its elements' errors in proportion.", "The states at the Fermi level are averaged over about 0.1 eV.", "A label such as La1 counts that element's sites, in the structure's order.", "The formation energy is relative to double hcp La, fcc Ir and graphite.", "Our list of phases has no other structure of this formula, so none was compared."], "structure": {"cell": {"a": 6.887, "b": 7.388, "c": 11.968, "beta": 123.23}, "sites": [["La", "4e", 0.1136, 0.0593, 0.2404], ["La", "4e", 0.2415, 0.6904, 0.0693], ["La", "4e", 0.3739, 0.1701, 0.0607], ["Ir", "4e", 0.304, 0.0978, 0.7617], ["C", "2a", 0, 0, 0]], "relaxed_in": "r²SCAN", "before_relaxation": {"source": "a calculated one from the Alexandria database", "space_group": "P2_1/c", "cell": {"a": 6.797, "b": 7.457, "c": 11.984, "beta": 123.07}, "sites": [["La", "4e", 0.1098, 0.0505, 0.2405], ["La", "4e", 0.2362, 0.6906, 0.0667], ["La", "4e", 0.376, 0.1691, 0.0624], ["Ir", "4e", 0.3051, 0.1043, 0.7572], ["C", "2a", 0, 0, 0]]}}, "values": {"formation_energy_eV_per_atom": -0.506, "energy_above_hull_meV_per_atom": 32, "cohesive_energy_eV_per_atom": 5.56, "band_gap_eV": 0.0, "states_at_fermi_level_per_eV_per_atom": 0.95, "unenhanced_sommerfeld_coefficient_mJ_per_K2_per_mol_of_atoms": 2.25, "density_g_per_cm3": 8.02, "volume_Å3_per_atom": 28.3, "magnetic_order": "none", "formation_energy_with_spin_orbit_eV_per_atom": -0.498, "band_gap_with_spin_orbit_eV": 0.0, "states_at_fermi_level_with_spin_orbit_per_eV_per_atom": 0.9, "dimensions_of_bonding": 3, "is_polar": false, "nearest_neighbours_Å": {"La–C": 2.57, "La–Ir": 2.8}, "neighbours": {"La1": "1 C at 2.57 Å, 2 Ir at 2.80 and 3.09 Å and 10 La at 3.57 to 4.15 Å", "La2": "1 C at 2.68 Å, 2 Ir at 2.99 and 3.07 Å and 10 La at 3.63 to 3.98 Å [1 more Ir at 3.74 Å]", "La3": "1 C at 2.59 Å, 3 Ir (1 at 2.86, 1 at 3.20 and 1 at 3.38 Å) and 9 La at 3.57 to 3.97 Å", "Ir": "7 La at 2.80 to 3.38 Å", "C": "6 La (2 at 2.57, 2 at 2.59 and 2 at 2.68 Å) [CLa₆ octahedron]"}, "lowest_mixture_of_other_formulas": [{"formula": "La7Ir3", "space_group": "P6_3mc", "share_of_atoms": 0.741, "formation_energy_eV_per_atom": -0.635, "structure_is_from": "the Materials Project"}, {"formula": "LaC", "space_group": "P-1", "share_of_atoms": 0.148, "formation_energy_eV_per_atom": -0.287, "structure_is_from": "Alexandria"}, {"formula": "La2C", "space_group": "R-3m", "share_of_atoms": 0.111, "formation_energy_eV_per_atom": -0.223, "structure_is_by_analogy": true}], "energy_above_that_mixture_meV_per_atom": 32}, "notes_on_the_results": {"notes": ["DFT reaches this structure both by itself and after a learned potential has taken the relaxation's first steps. No distortion of lower symmetry was looked for, except any that an order of spins or orbitals brings, so the crystal may be unstable against one.", "No lower state came from starting with parallel or opposed spins."]}, "run_times": {"relaxation_and_ground_state": ["The learned potential PET-MAD, first guess at the structure, which DFT may not use (18 atoms): 22 s on 4 vCPUs (Intel Xeon).", "r²SCAN single point, 2 runs (18 atoms, 24 k-points, spin-polarised): 52 s each on 4 vCPUs (AMD EPYC).", "r²SCAN single point, 22 runs (18 atoms): from 14 s (72 k-points, light settings) to 98 s (72 k-points, spin-polarised, light settings) on 16 vCPUs, summing to 19 min.", "r²SCAN relaxation, 2 runs (18 atoms): 25 s (36 k-points, 5 steps) and 61 s (90 k-points, 9 steps) on 16 vCPUs.", "r²SCAN single point with band energies (18 atoms, 96 k-points, bands at 162 k-points): 1.8 min on 16 vCPUs (Intel Xeon).", "r²SCAN single point with density of states (18 atoms, 36 k-points, 288-point k-mesh for the density of states): 20 s on 16 vCPUs (AMD EPYC).", "r²SCAN+SOC single point with density of states (18 atoms, 36 k-points, 288-point k-mesh for the density of states): 1.9 min on 16 vCPUs (AMD EPYC).", "Together these used 6.7 vCPU-hours."]}}